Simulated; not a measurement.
{"formula": "BaY2Ga6", "space_group": "P6/mmm", "property": "electric field gradients and quadrupole couplings", "method": {"name": "r²SCAN", "program": "dft", "known_error": "In our tests on 74 crystals, 83 quadrupole couplings of various elements lay typically 10% from the measured ones, and within 25% four times in five, though small ones can be far off."}, "notes": ["The gradients are for atoms at rest. Vzz is the tensor's principal value of largest size. A coupling is the size of eQVzz/h, for the isotope's tabulated quadrupole moment Q (Stone, IAEA, INDC(NDS)-0833, 2021)."], "caution": "Some of these results are doubtful; see the notes after them.", "values": {"sites": {"Ba": {"Vzz_1e21_V_per_m2": 0.85, "asymmetry": 0.0, "isotope": "137Ba", "quadrupole_coupling_size_MHz": 4.87, "highest_NQR_line_MHz": 2.44}, "Y": {"Vzz_1e21_V_per_m2": 1.56, "asymmetry": 0.0}, "Ga": {"Vzz_1e21_V_per_m2": -2.62, "asymmetry": 0.61, "Vzz_axis": "at right angles to c (towards a neighbouring Ga)", "isotope": "69Ga", "quadrupole_coupling_size_MHz": 10.8, "highest_NQR_line_MHz": 5.75}}}, "structure": {"cell": {"a": 7.4, "c": 4.423}, "sites": [["Ba", "1a", 0, 0, 0], ["Y", "2c", "1/3", "2/3", 0], ["Ga", "6k", 0.3388, 0, 0.5]], "relaxed_in": "r²SCAN", "starting_structure": "a calculated one from the Alexandria database"}, "ground_state": {"method": "r²SCAN", "program": "dft", "energy_above_hull_meV_per_atom": 81, "magnetic_order": "none"}, "notes_on_the_results": {"notes": ["By Löwdin's projections, Ga's p orbital along the axis of Vzz holds 0.77 electrons, and the two across it 0.81 each on average. These counts move charge from anions to cations, so they compare only between sites with like neighbours, and to about 0.03 electron. In our tests an imbalance of under 0.2 electron followed the gradient poorly.", "At Ba and Y, a coarser mesh of k-points may change the gradient by up to a quarter, or by 0.04 × 10²¹ V/m² where it is small."]}, "run_times": {"this_property": ["r²SCAN single point with electric field gradients (9 atoms, 2,299 k-points): 18 s on 16 vCPUs (Intel Xeon).", "r²SCAN single point with electric field gradients (9 atoms, 1,215 k-points): 45 s on 4 vCPUs (Intel Xeon).", "r²SCAN single point (9 atoms, 539 k-points): 38 s on 4 vCPUs (Intel Xeon).", "Together these used 10 vCPU-minutes."]}}